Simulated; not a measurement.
{"series": "Guests in place of Ru at 0.2 and 4.2 Å in CsCl-type RuSi(110)", "what_changes": "the guest", "about": "These values are gathered from the members' own records, and the series may have further members that aren't given here. A pair of members is compared in the methods that have both. The methods disagree on it if two put it in opposite orders, each by more than any stated margin, and it's otherwise too close to tell if one is within that margin. Signs are counted likewise. A percentage is null where the mean size is within the margin. Agreement between methods doesn't show that they're right.", "quantities": [{"quantity": "the formation energy at the inner site, in eV", "methods_and_checks": ["Plane-wave PAW DFT in VASP 6.6.1, with its usual datasets at 450 eV. rev-vdW-DF2 made the structures, from the proposals of the learned potential PET-MAD. RPBE, BEEF-vdW and r²SCAN+rVV10 are single points on those, with all lengths scaled to each one's own lattice. The face is an ideal one, in a small cell with no other defect, and energies are electronic unless they say otherwise. The outer site is that element's outermost, and the inner one the deepest that was calculated on the same sublattice, each with its depth under the face's outermost atoms. B, C, N, O, P, S, the halogens, Ga, As, In and Sb are counted from their hydrides less H2, H from H2, Mn from its free atom, and the rest from their solids. Our check against measurements, mostly quoted ones, had only lone atoms in pure metals, with no halogen and only two on a lattice site. It added the interstitials' zero-point energies. For the deepest H's energy against the enthalpy of solution in the bulk, in 14 cases (H), rev-vdW-DF2 was off by a mean 0.11 eV (24% of their mean size), and by 21% in the changes between them, which met our mark. The first figure is 42% in RPBE, 52% in BEEF-vdW and 23% in r²SCAN+rVV10. For the face's state against the deepest, beside the enthalpy of segregation, in 15 cases (C, S, Si and H), rev-vdW-DF2 was off by a mean 0.29 eV (23% of their mean size), and by 56% in the changes between them, which missed our mark. The first figure is 25% in RPBE, 25% in BEEF-vdW and 30% in r²SCAN+rVV10. Those on a lattice site were off by 0.70 eV (50%) and 0.75 eV (79%), against measurements that we had marked beforehand as weak."], "members": [{"member": "H", "note": "At 0.2 Å the guest lies 2.2 Å off the site, at the side of the vacancy, whose own cost these energies include. At 4.2 Å the guest lies 1.1 Å off the site, at the side of the vacancy, whose own cost these energies include.", "rev-vdW-DF2": 2.75, "RPBE": 2.85, "BEEF-vdW": 3.13, "r²SCAN+rVV10": 3.01}, {"member": "B", "note": "At 0.2 Å the guest lies 2.0 Å off the site, beside or over the vacancy, rather than in it. At 4.2 Å the guest lies 1.9 Å off the site, beside or over the vacancy, rather than in it.", "rev-vdW-DF2": 2.68, "RPBE": 2.91, "BEEF-vdW": 3.06, "r²SCAN+rVV10": 3.26}, {"member": "C", "note": "At 0.2 Å the guest lies 2.2 Å off the site, beside or over the vacancy, rather than in it. At 4.2 Å the guest lies 2.1 Å off the site, beside or over the vacancy, rather than in it. The state at 2.2 Å isn't the lowest that was found. A structure with the guest over 2.4 Å from the site lies 0.51 eV lower, in rev-vdW-DF2 on the structures' mesh, and such structures weren't sought for themselves.", "rev-vdW-DF2": 4.91, "RPBE": 5.31, "BEEF-vdW": 5.28, "r²SCAN+rVV10": 5.53}, {"member": "O", "note": "At 0.2 Å the guest lies 2.1 Å off the site, beside or over the vacancy, rather than in it. At 4.2 Å the guest lies 1.1 Å off the site, beside or over the vacancy, rather than in it. The state at 2.2 Å isn't the lowest that was found. A structure with the guest over 2.4 Å from the site lies 1.19 eV lower, in rev-vdW-DF2 on the structures' mesh, and such structures weren't sought for themselves.", "rev-vdW-DF2": 3.48, "RPBE": 4.04, "BEEF-vdW": 3.89, "r²SCAN+rVV10": 3.96}, {"member": "F", "note": "At 0.2 Å the guest lies 2.3 Å off the site, beside or over the vacancy, rather than in it. At 4.2 Å the guest lies 0.9 Å off the site, beside or over the vacancy, rather than in it. The state at 2.2 Å isn't the lowest that was found. A structure with the guest over 2.4 Å from the site lies 2.40 eV lower, in rev-vdW-DF2 on the structures' mesh, and such structures weren't sought for themselves.", "rev-vdW-DF2": 3.94, "RPBE": 4.43, "BEEF-vdW": 4.3, "r²SCAN+rVV10": 4.4}, {"member": "Al", "rev-vdW-DF2": 2.29, "RPBE": 2.26, "BEEF-vdW": 2.35, "r²SCAN+rVV10": 2.58}, {"member": "Si", "note": "The state at 2.2 Å isn't the lowest that was found. A structure with one of the film's atoms moved by over 1.5 Å lies 0.25 eV lower, in rev-vdW-DF2 on the structures' mesh, and such structures weren't sought for themselves.", "rev-vdW-DF2": 3.38, "RPBE": 3.34, "BEEF-vdW": 3.47, "r²SCAN+rVV10": 3.84}, {"member": "S", "note": "At 0.2 Å the guest lies 2.2 Å off the site, beside or over the vacancy, rather than in it. The state at 2.2 Å isn't the lowest that was found. A structure with the guest over 2.4 Å from the site lies 2.42 eV lower, in rev-vdW-DF2 on the structures' mesh, and such structures weren't sought for themselves.", "rev-vdW-DF2": 3.91, "RPBE": 4.58, "BEEF-vdW": 4.38, "r²SCAN+rVV10": 4.8}, {"member": "Cl", "rev-vdW-DF2": 5.94, "RPBE": 6.68, "BEEF-vdW": 6.5, "r²SCAN+rVV10": 6.9}, {"member": "Sc", "rev-vdW-DF2": 1.2, "RPBE": 1.41, "BEEF-vdW": 1.36, "r²SCAN+rVV10": 1.67}, {"member": "Ti", "rev-vdW-DF2": 0.9, "RPBE": 1.0}, {"member": "Ni", "rev-vdW-DF2": 1.0, "RPBE": 1.02, "BEEF-vdW": 1.08, "r²SCAN+rVV10": 1.28}, {"member": "Cu", "rev-vdW-DF2": 2.16, "RPBE": 2.17, "BEEF-vdW": 2.27, "r²SCAN+rVV10": 2.49}, {"member": "Zn", "rev-vdW-DF2": 2.76, "RPBE": 2.78, "BEEF-vdW": 2.88, "r²SCAN+rVV10": 3.1}, {"member": "Ga", "rev-vdW-DF2": 1.68, "RPBE": 2.02, "BEEF-vdW": 1.94, "r²SCAN+rVV10": 2.02}, {"member": "Ge", "note": "The state at 2.2 Å isn't the lowest that was found. A structure with one of the film's atoms moved by over 1.5 Å lies 0.38 eV lower, in rev-vdW-DF2 on the structures' mesh, and such structures weren't sought for themselves.", "rev-vdW-DF2": 4.01, "RPBE": 4.03, "BEEF-vdW": 4.16, "r²SCAN+rVV10": 4.61}, {"member": "As", "note": "At 0.2 Å the guest lies 2.2 Å off the site, beside or over the vacancy, rather than in it. The state at 0.2 Å isn't the lowest that was found. A structure with the guest over 2.4 Å from the site lies 0.46 eV lower, in rev-vdW-DF2 on the structures' mesh, and such structures weren't sought for themselves. The state at 2.2 Å isn't the lowest that was found. A structure with one of the film's atoms moved by over 1.5 Å lies 0.74 eV lower, in rev-vdW-DF2 on the structures' mesh, and such structures weren't sought for themselves.", "rev-vdW-DF2": 3.45, "RPBE": 3.94, "BEEF-vdW": 3.7, "r²SCAN+rVV10": 4.43}, {"member": "Br", "rev-vdW-DF2": 6.49, "RPBE": 7.23, "BEEF-vdW": 7.05, "r²SCAN+rVV10": 7.73}, {"member": "Mo", "rev-vdW-DF2": 1.1, "RPBE": 1.11, "BEEF-vdW": 1.09, "r²SCAN+rVV10": 1.28}, {"member": "Rh", "RPBE": -0.08, "BEEF-vdW": -0.03, "r²SCAN+rVV10": 0.01}, {"member": "Ag", "note": "The state at 4.2 Å may be a magnet, as its test with spin gave no usable energy.", "rev-vdW-DF2": 3.02, "RPBE": 3.16, "BEEF-vdW": 3.31, "r²SCAN+rVV10": 3.58}, {"member": "In", "note": "At 0.2 Å the guest lies 1.2 Å off the site, beside or over the vacancy, rather than in it.", "rev-vdW-DF2": 2.22, "RPBE": 2.71, "BEEF-vdW": 2.5, "r²SCAN+rVV10": 2.76}, {"member": "Sn", "note": "At 0.2 Å the guest lies 2.0 Å off the site, beside or over the vacancy, rather than in it. The state at 2.2 Å isn't the lowest that was found. A structure with one of the film's atoms moved by over 1.5 Å lies 1.83 eV lower, in rev-vdW-DF2 on the structures' mesh, and such structures weren't sought for themselves.", "rev-vdW-DF2": 4.77, "RPBE": 4.86, "BEEF-vdW": 4.94, "r²SCAN+rVV10": 5.41}, {"member": "Sb", "note": "At 0.2 Å the guest lies 2.1 Å off the site, beside or over the vacancy, rather than in it. The state at 0.2 Å isn't the lowest that was found. A structure with the guest over 2.4 Å from the site lies 0.37 eV lower, in rev-vdW-DF2 on the structures' mesh, and such structures weren't sought for themselves. The state at 2.2 Å isn't the lowest that was found. A structure with one of the film's atoms moved by over 1.5 Å lies 2.37 eV lower, in rev-vdW-DF2 on the structures' mesh, and such structures weren't sought for themselves.", "rev-vdW-DF2": 3.97, "RPBE": 4.44, "BEEF-vdW": 4.19, "r²SCAN+rVV10": 4.84}, {"member": "I", "rev-vdW-DF2": 7.19, "RPBE": 7.89, "BEEF-vdW": 7.64, "r²SCAN+rVV10": 8.57}, {"member": "Hf", "rev-vdW-DF2": 1.58, "RPBE": 1.68, "BEEF-vdW": 1.7, "r²SCAN+rVV10": 2.02}, {"member": "Ta", "rev-vdW-DF2": 1.91, "RPBE": 1.93, "BEEF-vdW": 1.95, "r²SCAN+rVV10": 2.31}, {"member": "W", "rev-vdW-DF2": 1.77, "RPBE": 1.79, "BEEF-vdW": 1.79, "r²SCAN+rVV10": 2.02}, {"member": "Pt", "BEEF-vdW": 0.8}]}, {"quantity": "the energy at the outer site over that at the inner, in eV", "methods_and_checks": ["Plane-wave PAW DFT in VASP 6.6.1, with its usual datasets at 450 eV. rev-vdW-DF2 made the structures, from the proposals of the learned potential PET-MAD. RPBE, BEEF-vdW and r²SCAN+rVV10 are single points on those, with all lengths scaled to each one's own lattice. The face is an ideal one, in a small cell with no other defect, and energies are electronic unless they say otherwise. The outer site is that element's outermost, and the inner one the deepest that was calculated on the same sublattice, each with its depth under the face's outermost atoms. B, C, N, O, P, S, the halogens, Ga, As, In and Sb are counted from their hydrides less H2, H from H2, Mn from its free atom, and the rest from their solids. Our check against measurements, mostly quoted ones, had only lone atoms in pure metals, with no halogen and only two on a lattice site. It added the interstitials' zero-point energies. For the deepest H's energy against the enthalpy of solution in the bulk, in 14 cases (H), rev-vdW-DF2 was off by a mean 0.11 eV (24% of their mean size), and by 21% in the changes between them, which met our mark. The first figure is 42% in RPBE, 52% in BEEF-vdW and 23% in r²SCAN+rVV10. For the face's state against the deepest, beside the enthalpy of segregation, in 15 cases (C, S, Si and H), rev-vdW-DF2 was off by a mean 0.29 eV (23% of their mean size), and by 56% in the changes between them, which missed our mark. The first figure is 25% in RPBE, 25% in BEEF-vdW and 30% in r²SCAN+rVV10. Those on a lattice site were off by 0.70 eV (50%) and 0.75 eV (79%), against measurements that we had marked beforehand as weak."], "members": [{"member": "H", "note": "At 0.2 Å the guest lies 2.2 Å off the site, at the side of the vacancy, whose own cost these energies include. At 4.2 Å the guest lies 1.1 Å off the site, at the side of the vacancy, whose own cost these energies include.", "rev-vdW-DF2": -1.61, "RPBE": -1.51, "BEEF-vdW": -1.64, "r²SCAN+rVV10": -1.68}, {"member": "B", "note": "At 0.2 Å the guest lies 2.0 Å off the site, beside or over the vacancy, rather than in it. At 4.2 Å the guest lies 1.9 Å off the site, beside or over the vacancy, rather than in it.", "rev-vdW-DF2": -1.57, "RPBE": -1.44, "BEEF-vdW": -1.54, "r²SCAN+rVV10": -1.77}, {"member": "C", "note": "At 0.2 Å the guest lies 2.2 Å off the site, beside or over the vacancy, rather than in it. At 4.2 Å the guest lies 2.1 Å off the site, beside or over the vacancy, rather than in it. The state at 2.2 Å isn't the lowest that was found. A structure with the guest over 2.4 Å from the site lies 0.51 eV lower, in rev-vdW-DF2 on the structures' mesh, and such structures weren't sought for themselves.", "rev-vdW-DF2": -1.41, "RPBE": -1.34, "BEEF-vdW": -1.43, "r²SCAN+rVV10": -1.51}, {"member": "O", "note": "At 0.2 Å the guest lies 2.1 Å off the site, beside or over the vacancy, rather than in it. At 4.2 Å the guest lies 1.1 Å off the site, beside or over the vacancy, rather than in it. The state at 2.2 Å isn't the lowest that was found. A structure with the guest over 2.4 Å from the site lies 1.19 eV lower, in rev-vdW-DF2 on the structures' mesh, and such structures weren't sought for themselves.", "rev-vdW-DF2": -2.64, "RPBE": -2.78, "BEEF-vdW": -2.78, "r²SCAN+rVV10": -2.87}, {"member": "F", "note": "At 0.2 Å the guest lies 2.3 Å off the site, beside or over the vacancy, rather than in it. At 4.2 Å the guest lies 0.9 Å off the site, beside or over the vacancy, rather than in it. The state at 2.2 Å isn't the lowest that was found. A structure with the guest over 2.4 Å from the site lies 2.40 eV lower, in rev-vdW-DF2 on the structures' mesh, and such structures weren't sought for themselves.", "rev-vdW-DF2": -3.41, "RPBE": -3.59, "BEEF-vdW": -3.57, "r²SCAN+rVV10": -3.75}, {"member": "Al", "rev-vdW-DF2": -1.47, "RPBE": -1.31, "BEEF-vdW": -1.32, "r²SCAN+rVV10": -1.53}, {"member": "Si", "note": "The state at 2.2 Å isn't the lowest that was found. A structure with one of the film's atoms moved by over 1.5 Å lies 0.25 eV lower, in rev-vdW-DF2 on the structures' mesh, and such structures weren't sought for themselves.", "rev-vdW-DF2": -1.73, "RPBE": -1.6, "BEEF-vdW": -1.62, "r²SCAN+rVV10": -1.88}, {"member": "S", "note": "At 0.2 Å the guest lies 2.2 Å off the site, beside or over the vacancy, rather than in it. The state at 2.2 Å isn't the lowest that was found. A structure with the guest over 2.4 Å from the site lies 2.42 eV lower, in rev-vdW-DF2 on the structures' mesh, and such structures weren't sought for themselves.", "rev-vdW-DF2": -3.76, "RPBE": -3.88, "BEEF-vdW": -3.89, "r²SCAN+rVV10": -4.33}, {"member": "Sc", "rev-vdW-DF2": -2.12, "RPBE": -2.1, "BEEF-vdW": -2.05, "r²SCAN+rVV10": -2.53}, {"member": "Ti", "rev-vdW-DF2": -1.06, "RPBE": -1.02, "BEEF-vdW": -1.01, "r²SCAN+rVV10": -1.31}, {"member": "Ni", "rev-vdW-DF2": -0.73, "RPBE": -0.68, "BEEF-vdW": -0.71, "r²SCAN+rVV10": -0.81}, {"member": "Cu", "RPBE": -1.18, "BEEF-vdW": -1.22, "r²SCAN+rVV10": -1.33}, {"member": "Zn", "rev-vdW-DF2": -1.73, "RPBE": -1.67, "BEEF-vdW": -1.71, "r²SCAN+rVV10": -1.79}, {"member": "Ga", "rev-vdW-DF2": -2.12, "RPBE": -2.04, "BEEF-vdW": -2.07, "r²SCAN+rVV10": -2.18}, {"member": "Ge", "note": "The state at 2.2 Å isn't the lowest that was found. A structure with one of the film's atoms moved by over 1.5 Å lies 0.38 eV lower, in rev-vdW-DF2 on the structures' mesh, and such structures weren't sought for themselves.", "rev-vdW-DF2": -2.49, "RPBE": -2.38, "BEEF-vdW": -2.43, "r²SCAN+rVV10": -2.6}, {"member": "As", "note": "At 0.2 Å the guest lies 2.2 Å off the site, beside or over the vacancy, rather than in it. The state at 0.2 Å isn't the lowest that was found. A structure with the guest over 2.4 Å from the site lies 0.46 eV lower, in rev-vdW-DF2 on the structures' mesh, and such structures weren't sought for themselves. The state at 2.2 Å isn't the lowest that was found. A structure with one of the film's atoms moved by over 1.5 Å lies 0.74 eV lower, in rev-vdW-DF2 on the structures' mesh, and such structures weren't sought for themselves.", "rev-vdW-DF2": -3.0, "RPBE": -2.97, "BEEF-vdW": -2.96, "r²SCAN+rVV10": -3.56}, {"member": "Mo", "rev-vdW-DF2": -0.14, "RPBE": -0.13, "BEEF-vdW": -0.09, "r²SCAN+rVV10": -0.19}, {"member": "Rh", "rev-vdW-DF2": -0.41, "RPBE": -0.41, "BEEF-vdW": -0.42, "r²SCAN+rVV10": -0.47}, {"member": "Ag", "note": "The state at 4.2 Å may be a magnet, as its test with spin gave no usable energy.", "rev-vdW-DF2": -1.99, "RPBE": -2.03, "BEEF-vdW": -2.07, "r²SCAN+rVV10": -2.22}, {"member": "In", "note": "At 0.2 Å the guest lies 1.2 Å off the site, beside or over the vacancy, rather than in it.", "rev-vdW-DF2": -3.31, "RPBE": -3.28, "BEEF-vdW": -3.3, "r²SCAN+rVV10": -3.54}, {"member": "Sn", "note": "At 0.2 Å the guest lies 2.0 Å off the site, beside or over the vacancy, rather than in it. The state at 2.2 Å isn't the lowest that was found. A structure with one of the film's atoms moved by over 1.5 Å lies 1.83 eV lower, in rev-vdW-DF2 on the structures' mesh, and such structures weren't sought for themselves.", "rev-vdW-DF2": -3.62, "RPBE": -3.51, "BEEF-vdW": -3.57, "r²SCAN+rVV10": -3.89}, {"member": "Sb", "note": "At 0.2 Å the guest lies 2.1 Å off the site, beside or over the vacancy, rather than in it. The state at 0.2 Å isn't the lowest that was found. A structure with the guest over 2.4 Å from the site lies 0.37 eV lower, in rev-vdW-DF2 on the structures' mesh, and such structures weren't sought for themselves. The state at 2.2 Å isn't the lowest that was found. A structure with one of the film's atoms moved by over 1.5 Å lies 2.37 eV lower, in rev-vdW-DF2 on the structures' mesh, and such structures weren't sought for themselves.", "rev-vdW-DF2": -4.25, "RPBE": -4.13, "BEEF-vdW": -4.13, "r²SCAN+rVV10": -4.79}, {"member": "Hf", "rev-vdW-DF2": -1.79, "RPBE": -1.76, "BEEF-vdW": -1.71, "r²SCAN+rVV10": -2.17}, {"member": "Ta", "rev-vdW-DF2": -1.02, "RPBE": -0.98, "BEEF-vdW": -0.93, "r²SCAN+rVV10": -1.3}, {"member": "W", "rev-vdW-DF2": -0.15, "RPBE": -0.12, "BEEF-vdW": -0.07, "r²SCAN+rVV10": -0.18}, {"member": "Pt", "rev-vdW-DF2": -0.96, "RPBE": -0.96, "BEEF-vdW": -0.98, "r²SCAN+rVV10": -1.12}]}]}